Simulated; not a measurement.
{"formula": "RbNaPtCl6", "space_group": "P312", "property": "band gap", "method": {"name": "HSE06, without phonons or spin–orbit coupling, but for the values that name the coupling", "program": "dft", "known_error": "We have no test on such crystals, and in our tests on nine compounds of Pd, Pt or Ir without moments, none an oxide, fluoride or chloride, HSE06 missed the measured gap by 0.3 eV on average, either way."}, "notes": ["If this gap lies between the filled and the empty d levels of Pt, excitations within that shell can absorb light far below it.", "HSE06's band edges were sought on its k-mesh, at points where the ground state's bands lie at or near their edges, and where its own levels pointed to a narrower gap. So a place that symmetry doesn't fix is usually taken from those bands, and is only rough.", "The change that spin–orbit coupling makes to the gap is from HSE06 made self-consistent with it.", "Coordinates of k are in the reciprocal axes of the conventional cell."], "values": {"band_gap_eV": 3.61, "gap_type": "indirect, but nearly direct", "valence_top_at": "M", "conduction_bottom_at": "near k = (0.67, −0.33, 0.22)", "least_direct_gap_eV": 3.64, "least_direct_gap_at": "L", "band_gap_with_spin_orbit_eV": 3.5, "least_direct_gap_with_spin_orbit_eV": 3.51}, "structure": {"cell": {"a": 6.702, "c": 6.893}, "sites": [["Rb", "1a", 0, 0, 0], ["Na", "1d", "1/3", "2/3", 0.5], ["Pt", "1f", "2/3", "1/3", 0.5], ["Cl", "6l", 0.3882, 0.0467, 0.6972]], "relaxed_in": "r²SCAN+rVV10", "starting_structure": "a calculated one from the Alexandria database"}, "ground_state": {"method": "r²SCAN+rVV10", "program": "dft", "energy_above_hull_meV_per_atom": 85, "band_gap_eV": 2.48, "band_gap_with_spin_orbit_eV": 2.35, "magnetic_order": "none"}, "run_times": {"this_property": ["HSE06 single point with band energies, 2 runs (9 atoms): 23 s (3×3×3 k-mesh, bands at 5 k-points) and 50 s (4×4×4 k-mesh, bands at 2 k-points) on 16 vCPUs (Intel Xeon).", "HSE06+SOC single point with band energies (9 atoms, 3×3×3 k-mesh, bands at 5 k-points): 4.1 min on 16 vCPUs (Intel Xeon).", "Together these used 85 vCPU-minutes."]}}